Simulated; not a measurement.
{"formula": "RhPtGe4", "space_group": "C2/c", "property": "Bader charges", "method": {"name": "r²SCAN, with Bader's analysis of the density", "program": "our DFT code", "known_error": "In our tests on over 100 crystals, our DFT code's and VASP's mean charges of an element differed by 0.01 e in the median, and by about 0.3 e at most, in perchlorates, where our DFT code's match a calculation with all the electrons."}, "notes": ["Sites are numbered by element in the order of the structure's list, and are given only where an element's atoms differ by 0.05 e or more.", "A Bader charge is not an oxidation state: in a salt it's usually smaller, and in an alloy it also counts how the atoms share the space.", "Our own script averages the atoms' charges, and gives any maximum of the density on a bond between two like atoms of a non-metal or metalloid to those atoms.", "Electrons between the atoms, as in an electride, count as an atom's unless the density has a maximum there.", "The values leave out spin–orbit coupling."], "structure": {"cell": {"a": 7.926, "b": 13.569, "c": 5.52, "beta": 134.06}, "sites": [["Rh", "4e", 0, 0.0481, 0.25], ["Pt", "4e", 0, 0.698, 0.25], ["Ge", "8f", 0.183, 0.4512, 0.7342], ["Ge", "8f", 0.1901, 0.1946, 0.6179]], "relaxed_in": "r²SCAN", "starting_structure": "a calculated one from the Alexandria database"}, "values": {"mean_charges_e": {"Rh": -0.6, "Pt": -0.87, "Ge": 0.37}, "charges_of_unlike_sites_e": {"Ge1": 0.34, "Ge2": 0.39}, "mean_basin_volumes_Å3": {"Rh": 18.4, "Pt": 21.6, "Ge": 16.7}}, "ground_state": {"method": "r²SCAN", "program": "our DFT code", "energy_above_hull_meV_per_atom": 99, "magnetic_order": "none"}, "run_times": {"this_property": ["Our DFT code, r²SCAN single point with Bader charges (12 atoms, 400 k-points): 28 s on 16 vCPUs (Intel Xeon)."]}}